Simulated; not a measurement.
{"formula": "MgPtZn4", "space_group": "F-43m", "property": "plasma frequency and Fermi velocity", "method": {"name": "r²SCAN", "program": "The DFT code and BoltzTraP2 26.3.1", "known_error": "In our tests on 28 metals, its plasma frequencies missed the measured ones by 13% in the median and were mostly too high, most of all in the magnets Fe and FeSn, at 1.7 and 2.6 times the measured."}, "notes": ["BoltzTraP2 interpolated the bands from 220 irreducible k-points. The sums over the Fermi surface are at 300 K, without spin–orbit coupling. The plasma frequency is Drude's, unscreened. All electrons are taken to have one mean free path λ, which isn't calculated. Correlations that make electrons heavier are left out."], "structure": {"cell": {"a": 6.993}, "sites": [["Mg", "4a", 0, 0, 0], ["Pt", "4c", 0.25, 0.25, 0.25], ["Zn", "16e", 0.6247, 0.6247, 0.6247]], "relaxed_in": "r²SCAN", "starting_structure": "a calculated one from the Alexandria database"}, "values": {"plasma_frequency_eV": 2.11, "rms_fermi_velocity_1e5_m_per_s": 5.11, "resistivity_times_mean_free_path_1e-16_ohm_m2": 62.9}, "ground_state": {"method": "r²SCAN", "program": "dft", "energy_above_hull_meV_per_atom": 34, "magnetic_order": "none"}, "notes_on_the_results": {"notes": ["On their own k-mesh, these sums have 0.093 states per eV and atom at the Fermi level."]}, "run_times": {"this_property": ["r²SCAN single point with band energies, 5 runs (6 atoms, 8×8×8 k-mesh): from 10 s (bands at 45 k-points) to 36 s (bands at 320 k-points) on 4 vCPUs (AMD EPYC), summing to 1.9 min.", "BoltzTraP2, band interpolation and Boltzmann transport, 3 runs (6 atoms, 2 bands): from 7 s (84 irreducible k-points) to 9 s (220 irreducible k-points) on 4 vCPUs (AMD EPYC), summing to 24 s.", "Together these used 9.0 vCPU-minutes."]}}